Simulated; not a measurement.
{"formula": "Zr4CN", "space_group": "I4_1md", "property": "surface energy and work function", "of": {"face": "(3 1 0)", "terminations": ["CN, with 2 Zr at 0.73 Å beneath it as cut", "2 Zr, with 2 Zr at 0.23 Å and CN at 0.49 Å beneath it as cut"]}, "method": {"name": "r²SCAN on a slab", "program": "dft", "known_error": "In our r²SCAN tests, work functions were 0.2 eV too low on average and up to 0.7 (37 faces of 16 crystals), and five elements' mean surface energies within 21% of measurement; compounds' are untested."}, "notes": ["The surface stress is rough: in our test on one face of a metal, it went from 0.8 to 1.9 N/m with the mesh and the thickness.", "The slab's two sides differ, so its energy and stress are their means, and any pair of numbers is in the order of the terminations.", "The slab is bare and stoichiometric. A learned potential (PET-OMat) chose its cut and starting positions, from which r²SCAN relaxed it, with its middle held. A reconstruction may have been missed, and no other thickness was tried."], "caution": "Some of these results are doubtful; see the notes after them.", "values": {"mean_surface_energy_J_per_m2": 1.99, "work_function_eV": [3.49, 3.65], "mean_tensile_surface_stress_averaged_over_directions_N_per_m": 2.6, "outer_atoms_move_out_from_slab_middle_A": [{"C": -2.15, "N": -2.17}, {"Zr": -0.22}]}, "structure": {"cell": {"a": 7.719, "c": 6.709}, "sites": [["Zr", "8b", 0, 0.2016, 0], ["Zr", "8b", 0, 0.2035, 0.4925], ["C", "4a", 0, 0, 0.7421], ["N", "4a", 0, 0, 0.2507]], "relaxed_in": "r²SCAN", "starting_structure": "a calculated one from the Alexandria database", "slab": {"atoms": 60, "thickness_A": 12.2, "surface_cell": {"a": 6.71, "b": 12.66, "gamma": 105.4}}}, "ground_state": {"method": "r²SCAN", "program": "dft", "energy_above_hull_meV_per_atom": 33, "magnetic_order": "none"}, "notes_on_the_results": {"notes": ["Relaxing forms new Zr–N bonds of 2.19 Å in place of severed ones.", "It moves N atoms by up to 2.5 Å, so the values are of a face that has rearranged, and may no longer end as it was cut.", "The cut breaks 31.8 Zr–Zr (3.11 to 3.28 Å), 6.1 Zr–C (2.30 to 2.33 Å) and 6.1 Zr–N (2.26 to 2.29 Å) bonds per nm², for the two new faces together."]}, "run_times": {"this_property": ["The learned potential PET-OMat, first guess at the structure, which DFT may not use (12 atoms): 14 s on 4 vCPUs (Intel Xeon).", "The learned potential PET-OMat, screening and relaxations of candidate slabs, 3 runs (at most 112 atoms): from 62 s (1 face) to 2.8 min (13 faces) on 16 vCPUs (AMD EPYC), summing to 5.3 min.", "r²SCAN relaxation in a fixed cell, 3 runs (cell with vacuum, 6 steps): from 86 s (60 atoms, 18 k-points) to 3.1 min (36 atoms, 36 k-points) on 16 vCPUs, summing to 7.3 min.", "r²SCAN relaxation in a fixed cell (24 atoms, 36 k-points, cell with vacuum, 6 steps): 3.4 min on 4 vCPUs (Intel Xeon Platinum 8375C).", "r²SCAN single point, 4 runs: from 39 s (36 atoms, 81 k-points, cell with vacuum) to 3.3 min (72 atoms, 45 k-points, cell with vacuum) on 16 vCPUs, summing to 7.8 min.", "r²SCAN single point, 4 runs: from 79 s (12 atoms, 1,053 k-points) to 4.6 min (12 atoms, 1,215 k-points) on 4 vCPUs, summing to 14 min.", "Together these used 6.6 vCPU-hours.", "These runs were for 4 cuts of its faces together."]}}